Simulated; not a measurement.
{"formula": "VCr2Fe", "space_group": "F-43m", "property": "orbital make-up of the electronic states", "method": {"name": "r²SCAN, with Löwdin's projections of the states", "program": "our DFT code", "known_error": "In our tests on 61 crystals, our DFT code and VASP agreed within 0.05 eV on a centre and 1 point on a share nine times in ten, but another choice of orbitals often changes a share by 10 to 60% of itself, and typically moves a centre by 0.1 eV, or by 0.3 for an early metal's d and 0.7 for a metal's p."}, "notes": ["Our DFT code projects the states on free atoms' orbitals, made orthogonal by Löwdin's method, and our own script averages over energy, so counts and shares are approximate.", "A shell's centre is the mean energy of the middle 80% of its filled states, over all its element's atoms, and its marks are the means around their 10% and 90% points. Its count includes its share of the bonds, so a formally empty shell has one too.", "Energies are from the Fermi level, and states are counted down to −12 eV, or −17 for V 3d and Cr 3d. A shell may have gaps between its marks, so its centre is a mean and needn't be a level. Weight in a distant band can pull a mark far out, and the centre too.", "Densities of states are of both spins, and are converged to about 5%, except beside narrow peaks and in dips. Those at the Fermi level are averaged over about 0.1 eV, so beside a steep edge they take in its tail.", "The rest of the states lies in shells that aren't named, such as most elements' outer s, or in no orbital, as between the atoms. Most metals' empty p shells aren't projected on, so their neighbours' counts and shares take in part of that weight.", "The remaining notes are on the crystal's structure and ground state.", "r²SCAN puts the magnetic metals Cr, Fe and Co too low in energy beside many of their compounds, so one that has been made can seem unstable, most of all where that element is among its competing phases.", "r²SCAN can give a metal moments that are too large, or that the real one lacks, and can choose the wrong order."], "values": {"filled_shells": {"V 3d": {"electrons_per_atom": 4.0, "centre_eV": -2.02, "lower_mark_eV": -4.1, "upper_mark_eV": -0.7}, "Cr 3d": {"electrons_per_atom": 5.1, "centre_eV": -2.48, "lower_mark_eV": -4.1, "upper_mark_eV": -1.1}, "Fe 3d": {"electrons_per_atom": 6.6, "centre_eV": -3.54, "lower_mark_eV": -4.7, "upper_mark_eV": -1.5}}, "states_at_the_fermi_level_per_eV_per_atom": 0.45, "mean_states_per_eV_per_atom_in_ranges_from_the_fermi_level": {"−1.5 to 0 eV": 0.75, "−0.3 to 0 eV": 0.43, "0 to 0.3 eV": 0.53, "0 to 1.5 eV": 1.34}, "shares_at_the_fermi_level_percent": {"Cr 3d": 40, "V 3d": 24, "Fe 3d": 15, "the rest": 21}, "states_at_the_fermi_level_per_eV_per_atom_of_its_element": {"V 3d": 0.44, "Cr 3d": 0.36, "Fe 3d": 0.27}}, "structure": {"cell": {"a": 5.921}, "sites": [["V", "4a", 0, 0, 0], ["Cr", "4b", 0.5, 0.5, 0.5], ["Cr", "4c", 0.25, 0.25, 0.25], ["Fe", "4d", 0.75, 0.75, 0.75]], "relaxed_in": "r²SCAN", "starting_structure": "a calculated one from the Open Quantum Materials Database"}, "ground_state": {"method": "r²SCAN", "program": "our DFT code", "energy_above_hull_meV_per_atom": 118, "magnetic_order": "ferrimagnetic"}, "notes_on_the_results": {"notes": ["Within 1.5 eV of the Fermi level the density of states, per eV and atom and averaged over about 0.1 eV, is highest (2.07) at +0.70 eV. Within 1.5 eV of the Fermi level it is lowest (0.39) at −0.30 eV."]}, "run_times": {"this_property": ["Our DFT code, r²SCAN single point with density of states (4 atoms, 10×10×10 k-mesh, 19×19×19 k-mesh for the density of states, spin-polarised): 63 s on 4 vCPUs (Intel Xeon)."]}}